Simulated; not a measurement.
{"formula": "Sr2MgH6", "space_group": "P-3m1", "property": "point defect", "of": {"defect": "interstitial H"}, "method": {"name": "HSE06 supercell at one k-point, with the atoms held where r²SCAN left them after a search in PBEsol, and corrected for its size", "program": "VASP 6.6.1, with our DFT code for the band gap and the permittivities, and pydefect 0.10.1 for the correction", "known_error": "Hydrogen's levels were 0.09 eV from measured ones on average in eight semiconductors, though in wide gaps it came out deep where a shallow state is also seen."}, "notes": ["Charges from +1 to −1 were calculated, in a supercell of 54 atoms whose images lie 9.5 Å apart. There, at one mean-value k-point, away from Γ, VASP relaxed ten defect structures with PBEsol, and then, with r²SCAN, the best at each charge that the defect held. A relaxation stops, often at its first step in the second functional, once it is predicted to gain under 4 meV more in the first or 8 meV in the second, and that gain is counted. One that runs out of steps may have up to 50 meV left. The size correction (after Kumagai and Oba) uses a static permittivity of 11.9 to 17.2 by axis.", "Only its likeliest places were calculated, so a lower one may have been missed. Only the nearest neighbours are listed, so longer bonds may be left out.", "The remaining notes are on the crystal's structure and ground state.", "The gap in r²SCAN is typically 20 to 30% too narrow, by our tests."], "caution": "Some of these results are doubtful; see the notes after them.", "structure": {"cell": {"a": 5.471, "c": 4.187}, "sites": [["Sr", "2d", "1/3", "2/3", 0.2636], ["Mg", "1a", 0, 0, 0], ["H", "6i", 0.1767, 0.8233, 0.7652]], "relaxed_in": "r²SCAN", "starting_structure": "a calculated one from the Materials Project"}, "values": {"host_band_gap_eV": 3.72, "stable_charges": [1, -1], "transition_levels": [{"charges": "+1/-1", "above_valence_band_eV": 2.48, "below_conduction_band_eV": 1.24}]}, "ground_state": {"method": "r²SCAN", "program": "our DFT code", "energy_above_hull_meV_per_atom": 5, "magnetic_order": "none"}, "notes_on_the_results": {"notes": ["VASP then ran HSE06 on four of the defect's structures and on the perfect cell, with the atoms held. Those are the states that were stable in r²SCAN or might become so, and the hybrid hasn't tested any other charge. The valence-band top is the perfect cell's highest level, moved by r²SCAN's step from its k-point to the true top, and the gap of 3.7 eV is HSE06's by our DFT code.", "As the Fermi level rises through the gap, the defect's charge goes from +1 to −1. (+1/−1) lies 2.48 eV above the valence-band top and 1.24 eV below the conduction-band bottom. It takes more than one electron at once (negative U), and there the charge 0 lies 0.63 eV higher.", "Counting from the valence-band top, the study from r²SCAN's energies, in the same gap, has (+1/−1) at 2.46 eV.", "At a charge of −1, it has 1 H at 1.86 Å, 1 Mg at 2.01 Å and 1 Sr at 2.12 Å, and one H atom has moved 0.9 Å away from it. At a charge of +1, it has 1 H at 0.79 Å.", "HSE06 often makes so wide a gap too narrow, by a few tenths of an eV or, in the widest, by over 2 eV, so levels may lie further from one edge or both than is given, and one just inside the true gap may be missed."]}, "run_times": {"this_property": ["Our DFT code, r²SCAN single point (9 atoms, 150 k-points): 7 s on 4 vCPUs (Intel Xeon).", "Our DFT code, HSE06 single point with band energies (9 atoms, 60 k-points, bands at 2 k-points): 7 s on 16 vCPUs (Intel Xeon).", "Our DFT code, r²SCAN single point with band energies (9 atoms, 189 k-points, bands at 4 k-points): 6 s on 4 vCPUs (Intel Xeon).", "Our DFT code, r²SCAN DFPT Γ-point phonons, permittivity and Born charges with their ground state (9 atoms, 150 k-points, further k-points of its own for the field's response): 10 s on 16 vCPUs (AMD EPYC).", "pydefect, finite-size charge corrections, 16 runs: 2 to 4 s each on 4 vCPUs, summing to 42 s.", "Its runs, timed or not, include those on the perfect crystal, and the semilocal search for the defect's structures."]}}